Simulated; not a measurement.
{"formula": "Sc6SnSe3S2", "space_group": "C2/m", "property": "Bader charges", "method": {"name": "r²SCAN, with Bader's analysis of the density", "program": "our DFT code", "known_error": "In our tests on over 100 crystals, our DFT code's and VASP's mean charges of an element differed by 0.01 e in the median, and by about 0.3 e at most, in perchlorates, where our DFT code's match a calculation with all the electrons."}, "notes": ["A Bader charge is not an oxidation state: in a salt it's usually smaller, and in an alloy it also counts how the atoms share the space.", "Our own script averages the atoms' charges, and gives any maximum of the density on a bond between two like atoms of a non-metal or metalloid to those atoms.", "Electrons between the atoms, as in an electride, count as an atom's unless the density has a maximum there.", "The values leave out spin–orbit coupling."], "values": {"mean_charges_e": {"Sc": 1.59, "Sn": -1.69, "Se": -1.47, "S": -1.71}, "mean_basin_volumes_Å3": {"Sc": 11.5, "Sn": 33.9, "Se": 29.8, "S": 26.0}}, "structure": {"cell": {"a": 16.886, "b": 3.827, "c": 7.778, "beta": 103.47}, "sites": [["Sc", "4i", 0.172, 0, 0.1099], ["Sc", "4i", 0.1754, 0, 0.5713], ["Sc", "4i", 0.492, 0, 0.7364], ["Sn", "2a", 0, 0, 0], ["Se", "2c", 0, 0, 0.5], ["Se", "4i", 0.3355, 0, 0.168], ["S", "4i", 0.3321, 0, 0.6613]], "relaxed_in": "r²SCAN", "starting_structure": "a calculated one from the Alexandria database"}, "ground_state": {"method": "r²SCAN", "program": "our DFT code", "energy_above_hull_meV_per_atom": 82, "magnetic_order": "none"}, "run_times": {"this_property": ["Our DFT code, r²SCAN single point with Bader charges (12 atoms, 392 k-points): 34 s on 16 vCPUs (Intel Xeon)."]}}